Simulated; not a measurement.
{"formula": "NiSi", "space_group": "Pnma", "property": "plasma frequency and Fermi velocity", "method": {"name": "r²SCAN", "program": "The DFT code and BoltzTraP2 26.3.1", "known_error": "In our tests on 28 metals, its plasma frequencies missed the measured ones by 13% in the median and were mostly too high, most of all in the magnets Fe and FeSn, at 1.7 and 2.6 times the measured."}, "notes": ["BoltzTraP2 interpolated the bands from 882 irreducible k-points. The sums over the Fermi surface are at 300 K, without spin–orbit coupling. The plasma frequency is Drude's, unscreened. All electrons are taken to have one mean free path λ, which isn't calculated. Correlations that make electrons heavier are left out."], "caution": "The crystal's structure or ground state is in some doubt; see the notes after the results.", "structure": {"cell": {"a": 5.105, "b": 3.353, "c": 5.559}, "sites": [["Ni", "4c", 0.0079, 0.25, 0.1888], ["Si", "4c", 0.1787, 0.25, 0.584]], "relaxed_in": "r²SCAN", "starting_structure": "a measured one from the Crystallography Open Database"}, "values": {"plasma_frequency_eV": 5.43, "rms_fermi_velocity_1e5_m_per_s": 7.45, "resistivity_times_mean_free_path_1e-16_ohm_m2": 12.8, "lowest_plasma_frequency_eV": 5.06, "highest_plasma_frequency_eV": 5.71, "resistivity_times_mean_free_path_along_best_axis_1e-16_ohm_m2": 10.9, "resistivity_times_mean_free_path_along_worst_axis_1e-16_ohm_m2": 15.2}, "measured": ["Measured: plasma energy 3.8 eV (Drude fit to optical constants)."], "ground_state": {"method": "r²SCAN", "program": "dft", "energy_above_hull_meV_per_atom": 0, "magnetic_order": "none"}, "notes_on_the_results": {"notes": ["The plasma frequency is 5.71 eV along a, 5.49 along b and 5.06 along c, with a root mean square of 5.43.", "The resistivity times λ is 10.9 × 10⁻¹⁶ Ω m² along a, 13.2 along b and 15.2 along c, with a harmonic mean of 12.8.", "The remaining notes are on the crystal's structure and ground state.", "Learned potentials relaxed some other structures of this formula and put them higher, and DFT didn't calculate them, so one may still be lower."]}, "run_times": {"this_property": ["r²SCAN single point with band energies (8 atoms, 480 k-points, bands at 141 k-points): 34 s on 4 vCPUs (AMD EPYC).", "r²SCAN single point with band energies, 4 runs (8 atoms, 480 k-points): from 7 s (bands at 320 k-points) to 20 s (bands at 882 k-points) on 16 vCPUs, summing to 49 s.", "BoltzTraP2, band interpolation and Boltzmann transport, 3 runs (8 atoms, 4 bands): from 10 s (141 irreducible k-points) to 13 s (882 irreducible k-points) on 4 vCPUs (AMD EPYC), summing to 33 s.", "Together these used 18 vCPU-minutes."]}}